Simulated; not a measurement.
{"formula": "LuBiO4", "space_group": "I4_1/a", "property": "refractive index and optical absorption", "method": {"name": "r²SCAN by independent particles, moved to HSE06's gap, without excitons, local fields, phonons or spin–orbit coupling", "program": "dft", "known_error": "In our tests on 54 crystals with direct gaps over 1.2 eV, it missed the refractive index measured below the gap by 3% on average, while Abbe numbers were about a quarter too high, and absorption near the edge was often only half the measured."}, "notes": ["If p, d or f levels of Bi form a band edge, spin–orbit coupling mixes them, which can brighten a weak or forbidden transition, though not one that parity forbids.", "r²SCAN puts lutetium's filled 4f level too high, so it may form the valence top here or mix into it, where a real crystal's doesn't.", "The onsets share the error of HSE06's gap. In our tests on 150 semiconductors to which it gave 1 to 4 eV, HSE06 missed the measured gap by 0.3 eV on average, and was up to about 1 eV too narrow in ionic ones.", "The remaining notes are on the crystal's structure and ground state.", "The gap in r²SCAN is typically 20 to 30% too narrow, by our tests."], "caution": "The crystal's structure or ground state is in some doubt; see the notes after the results.", "structure": {"origin_choice": 2, "cell": {"a": 5.263, "c": 11.012}, "sites": [["Lu", "4a", 0, 0.25, 0.125], ["Bi", "4b", 0, 0.25, 0.625], ["O", "16f", 0.2045, -0.01, 0.7208]], "relaxed_in": "r²SCAN", "starting_structure": "a guess, made by putting other elements into a known structure and scaling its cell"}, "values": {"refractive_index_at_long_wavelengths": 2.33, "electronic_permittivity": 5.44, "refractive_index_at_589_nm": 2.56, "refractive_index_at_589_nm_by_polarisation": {"across c": 2.62, "along c": 2.45}, "birefringence_at_long_wavelengths": 0.136, "birefringence_at_589_nm": 0.171, "abbe_number": null, "onset_of_direct_absorption_at_1_per_μm_eV": 2.34, "onset_above_band_gap_eV": 0.09, "onset_of_direct_absorption_at_10_per_μm_eV": 2.86, "direct_absorption_at_589_nm_per_μm": 0, "efficiency_of_an_ideal_solar_cell_0.5_μm_thick_by_direct_absorption_percent": 15.0}, "ground_state": {"method": "r²SCAN", "program": "dft", "energy_above_hull_meV_per_atom": 7, "magnetic_order": "none"}, "notes_on_the_results": {"notes": ["Every transition is moved up by 1.11 eV, which makes the least direct gap 2.32 eV, as in HSE06. The band gap in HSE06 is 2.25 eV, and without phonons nothing is absorbed between the two.", "The transition across r²SCAN's least direct gap, at Γ, is forbidden or nearly so: its Kane energy 2|p|²/m is under 0.01 eV. The first transition at that point whose mean Kane energy is 1 eV or more lies 0.04 eV higher.", "The polarisations' onsets lie close together: their spread, from where one reaches 1 per μm to where all do, is 0.01 eV.", "Up to 9 eV, the mean ε₂, smoothed, has a peak of 6.7 at 4.2 eV.", "The mean index rises by 0.2426 from 656 to 486 nm, for an Abbe number of 6.4, which doesn't count, since the crystal absorbs at or near those wavelengths.", "Sunlight (AM1.5G) offers 9.8 mA/cm² above the band gap of 2.25 eV, of which a film 500 nm thick on a mirror, with no reflection at its front, absorbs 8.4 by direct transitions. With only the radiative loss of a perfect absorber with that gap, a film's efficiency would be 15.0%.", "The remaining notes are on the crystal's structure and ground state.", "The crystal's relaxation moved far from the starting structure.", "The crystal lies 7 meV per atom above another structure of this formula, one built by analogy with a form of LuNbO₄, in space group P2/c."]}, "run_times": {"this_property": ["HSE06 single point with band energies (12 atoms, 5×5×5 k-mesh, bands at 5 k-points): 44 s on 16 vCPUs (AMD EPYC).", "r²SCAN single point with independent-particle optics, 2 runs (12 atoms, 128 k-points): 15 s (1 k-point for the optics, 26 empty bands) and 2.9 min (45 empty bands) on 4 vCPUs (AMD EPYC).", "Together these used 24 vCPU-minutes."]}}